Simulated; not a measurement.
{"formula": "C6H7AuN4", "space_group": "P-1", "property": "spin–orbit splittings at the band edges", "method": {"name": "r²SCAN with spin–orbit coupling", "program": "dft", "known_error": "In our tests on 11 semiconductors with no atom heavier than tellurium, r²SCAN's split-off energies were typically 5% under the measured ones (in Carrier and Wei, arXiv:cond-mat/0403409), while its gaps are usually too narrow, and its spin splittings have had only one test against measurement (Sakano et al., arXiv:1205.3005)."}, "notes": ["The bands, and so the gap, were made self-consistent with spin–orbit coupling, with no atom moved.", "The crystal has an inversion, which with time reversal keeps every level twofold, so no band's spins are split.", "Coordinates of k are in the reciprocal axes of the conventional cell.", "The remaining notes are on the crystal's structure and ground state.", "In a crystal of molecules, the gap in r²SCAN+rVV10 was typically 35 to 45% narrower than by G₀W₀ in our tests."], "structure": {"cell": {"a": 6.76, "b": 6.616, "c": 10.153, "alpha": 100.02, "beta": 95.42, "gamma": 115.97}, "sites": [["Au", "2i", 0.229, 0.0844, 0.4301], ["C", "2i", 0.0021, 0.9247, 0.2606], ["C", "2i", 0.1738, 0.6275, 0.6542], ["C", "2i", 0.1508, 0.6987, 0.9027], ["C", "2i", 0.2874, 0.7341, 0.0209], ["C", "2i", 0.4591, 0.695, 0.8517], ["C", "2i", 0.4734, 0.2572, 0.5915], ["N", "2i", 0.1271, 0.1652, 0.8414], ["N", "2i", 0.2615, 0.6752, 0.7988], ["N", "2i", 0.3768, 0.6346, 0.3172], ["N", "2i", 0.4773, 0.7308, 0.9862], ["H", "2i", -0.0139, 0.6855, 0.8826], ["H", "2i", -0.0076, 0.5233, 0.6369], ["H", "2i", 0.2154, 0.7896, 0.6237], ["H", "2i", 0.2478, 0.5331, 0.5965], ["H", "2i", 0.2653, 0.757, 0.1251], ["H", "2i", 0.3807, 0.2398, 0.9472], ["H", "2i", 0.4218, 0.3239, 0.2062]], "relaxed_in": "r²SCAN+rVV10", "starting_structure": "a measured one from the Crystallography Open Database"}, "values": {"r²SCAN_gap_without_the_coupling_eV": 3.92, "r²SCAN_gap_with_the_coupling_eV": 3.82, "valence_top_at": "zone-boundary point k = (0, 0.5, −0.5)", "conduction_bottom_at": "zone-boundary point k = (0.5, 0, 0)", "valence_spin_splitting_meV": 0, "valence_spin_splitting_coefficient_α_eV_Å": 0, "conduction_spin_splitting_meV": 0, "conduction_spin_splitting_coefficient_α_eV_Å": 0}, "ground_state": {"method": "r²SCAN+rVV10", "program": "dft", "energy_above_hull_meV_per_atom": 246, "magnetic_order": "none"}, "notes_on_the_results": {"notes": ["Without the coupling, neither edge is a threefold level that lies clear of the other bands, so no split-off energy is given.", "The remaining notes are on the crystal's structure and ground state.", "Its volume ends 9% smaller than in the measured structure from which it began. The calculation leaves out thermal and zero-point expansion."]}, "run_times": {"this_property": ["r²SCAN single point, 2 runs (36 atoms): 7 s (32 k-points) and 15 s (120 k-points) on 16 vCPUs (AMD EPYC).", "r²SCAN single point with band energies, 2 runs (36 atoms, 32 k-points): 9 s (bands at 14 k-points) and 37 s (bands at 77 k-points) on 16 vCPUs.", "r²SCAN+SOC single point with band energies (36 atoms, 32 k-points, with a search for the band edges over many further k-points): 18 s on 16 vCPUs (AMD EPYC).", "Together these used 23 vCPU-minutes."]}}